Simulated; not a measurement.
{"film": "amorphous In₂O₃", "defect": "one F in place of an O", "method": "Plane-wave PAW DFT in our DFT code, at the one k-point (¼, ¼, ¼) and at the film's own fixed lattice. r²SCAN found the structures, with the middle of a smooth cutoff at 330 eV in the searches and then at 540 eV. HSE06, DD-PBE0 and HISS are single points at those structures, at 510 eV. DD-PBE0 has 1/ε∞ = 0.243 of exact exchange, by the film's calculated ε∞, and HISS is a double range-separated hybrid. An even number of electrons was relaxed without spin, and then tested for a lower magnetic state in r²SCAN, but not in the hybrids. \"HSE06, relaxed\" is no single point, but has each structure converged again in HSE06. At each charge DFT relaxed starting structures about the site. Where a first round of those gave a form of the wanted sort, with an even number of electrons, a learned potential proposed more. The lowest form of that sort was taken, which needn't be the lowest in the cell. Where hops were searched, it then settled, step by step, into any lower minimum that it reaches with its charge kept, either over less than 0.2 eV or, if that minimum is no hop away, by a way no higher than its lowest hop. The film wasn't annealed about it. At +1 it's the ion F⁻ at the chosen O's site, or within 2.5 Å of it. At −1, r²SCAN searched for a form that traps two further electrons on metals, of which one lies within 4.2 Å of that site or of the ion. Where there is none, or the level (+1/−1) lies over the conduction edge, it's a shallow donor as far as this search shows, and any such trap is at most metastable. Its starts had the ion at or beside its site, so that form and level are for an ion that has had no time to diffuse away. Parting into a neutral vacancy and a distant ion is often lower, and is estimated apart, where both were calculated. That adds the vacancy's formation energy to that of the added ion that is its cell's lowest in r²SCAN, with no interaction or barrier. Charge 0 wasn't searched, since all three traps of one electron that we tested gave it to the band in a larger cell. A hop moves the defect by over 1.5 Å, or changes which anions are bonded to each other. It keeps its charge all the way, and in r²SCAN has a barrier back of at least 0.15 eV. Ways on which the charge leaves for a band weren't aimed at, and don't count. A move of under 2.5 Å counts only if the ion both loses a metal and gains one. Changing places with an O was hardly searched. A hop may only cross the void that it's in, and leaving that can take several times as much, so the lowest doesn't show how mobile it is. Its hops were aimed at places between the film's atoms. Most leave its own site vacant, though an O may move in. Those by way of a second vacancy, which may be far lower, weren't searched. A hop's barrier is r²SCAN's highest saddle over the start, with no zero-point energy or correction for images. Where it has several, those within 0.1 eV of that one were tested too, and some lower ones, as where its prefactor is large. Its rate adds the waiting time over any of them that lengthens the wait by a quarter or more in some method. An untested one may still be the slowest. A rate is along that one way, and counts no time in any minimum but the start. A hop's end may fall further. A single hop may be undone, so these aren't the activation energies of diffusion. Rates are from harmonic transition-state theory with quantum modes and no thermal expansion, times Skodje and Truhlar's tunnelling factor for a parabolic barrier. A prefactor is one saddle's rate divided by exp(−barrier/kT), so it includes the zero-point energy, which the barrier leaves out. Every method's rate has r²SCAN's prefactor, in which any other mode within 15 cm⁻¹ of zero counts as 15. A hop is a site's lowest of its sort in r²SCAN, even where the defect would sooner ionise. A site has no value where none of that sort was converged, and may have none where its search suggests a lower one, so those that have one needn't be typical. Nor has it one in a method in which the hop is shallow, with a filled level at its start or a counted saddle over the conduction edge or within 0.3 eV of it. Of a site's hops that end with the same sort of bonds among anions, only the lowest counts, and none does where a lower way was left unjoined. Two sites that lead to one form and hop count once. Each quantity is over the sites that have it in all the methods shown, if there are at least four, and a method that lacks over a fifth of its sites isn't shown. Any groups are by the metals about the defect's anion at the start.", "film's_making": "The film is modelled by 7 cubic, periodic and stoichiometric cells of 180 atoms, with no surface and no hydrogen of their own. A learned potential cooled each from a melt, at 30 K/ps from 1,900 to 700 K, at no pressure. Most compositions were cooled more slowly, but those like this one then tend to crystallise. 5 more of this film's cells were dropped for beginning to crystallise. r²SCAN relaxed the cells to zero pressure, though a cube keeps a shear stress of about 1 GPa, and aged them: it put a vacancy (neutral, and +2) or a proton at each O, or a hydride beside each metal atom, relaxed, undid that and relaxed again, and kept any form that was over 0.04 eV lower with no O–O or metal–metal bond. A wider search can still find lower ones. A sputtered or ALD film isn't made so, and its structure may differ.", "known_errors": {"hops": "At 14 sites of seven such defects in two compositions, r²SCAN's search was repeated with about twice the starts and paths. Two, of F and Cl in an O's place, found lower starts and hadn't ended. Of the others' 14 lowest barriers, eight stayed within 0.05 eV, and six fell, by 3 to 23%, so a lower hop is often missed. Converged again in cells four times as large, in r²SCAN at the lower cutoff, 13 barriers moved by 0.06 eV (root mean square; 4% of their mean), and one of them by about 20%. Another, which moves 26 atoms, didn't converge there. At the same structures, 94 r²SCAN barriers, none of them O₂'s, differed in VASP by 0.05 eV (root mean square; 4% of their mean), and the oxide ion's by 9%. Against the RPA at the same structures, 131 barriers of F, Cl, N₂ and the oxide ion differed by 8% in r²SCAN, 4% in HSE06, 5% in DD-PBE0 and 14% in HISS (root mean squares, over their mean of 1.3 eV). These defects' prefactors weren't tested, and nor was the harmonic approximation."}, "lab_check": {"hops": "We know of no measured barrier or rate that is surely this defect's, so these values are unchecked."}, "density_g/cm³": 6.77, "sites": "14 in 7 cells, each an O that was chosen at random, apart from its cell's others", "of_which_are_in_a_lower_form_of_their_cell,_to_which_the_defect_led,_and_needn't_be_typical": 2, "sites_at_which_a_hop_was_found,_by_charge": {"+1": 14}, "the barrier of the lowest hop found at charge +1 (F moves to another place), in eV": {"sites": 11, "mean": {"r²SCAN": 1.42, "HSE06": 1.42, "DD-PBE0": 1.42, "HISS": 1.51, "HSE06, relaxed": 1.4}, "standard_deviation": {"r²SCAN": 0.61, "HSE06": 0.64, "DD-PBE0": 0.64, "HISS": 0.71, "HSE06, relaxed": 0.64}, "least": {"r²SCAN": 0.64, "HSE06": 0.68, "DD-PBE0": 0.68, "HISS": 0.72, "HSE06, relaxed": 0.68}, "most": {"r²SCAN": 2.51, "HSE06": 2.59, "DD-PBE0": 2.58, "HISS": 2.79, "HSE06, relaxed": 2.58}, "note": "Those that have it needn't be typical."}, "log10 of the rate per second of the lowest hop found at charge +1 (F moves to another place), at 100 °C": {"sites": 11, "mean": {"r²SCAN": -5.7, "HSE06": -5.8, "DD-PBE0": -5.8, "HISS": -7.0, "HSE06, relaxed": -5.5}, "standard_deviation": {"r²SCAN": 8.3, "HSE06": 8.7, "DD-PBE0": 8.7, "HISS": 9.5, "HSE06, relaxed": 8.6}}, "log10 of the rate per second of the lowest hop found at charge +1 (F moves to another place), at 250 °C": {"sites": 11, "mean": {"r²SCAN": -0.2, "HSE06": -0.3, "DD-PBE0": -0.3, "HISS": -1.2, "HSE06, relaxed": -0.1}, "standard_deviation": {"r²SCAN": 5.9, "HSE06": 6.2, "DD-PBE0": 6.2, "HISS": 6.8, "HSE06, relaxed": 6.1}}, "log10 of the rate per second of the lowest hop found at charge +1 (F moves to another place), at 400 °C": {"sites": 11, "mean": {"r²SCAN": 2.8, "HSE06": 2.8, "DD-PBE0": 2.8, "HISS": 2.1, "HSE06, relaxed": 2.9}, "standard_deviation": {"r²SCAN": 4.6, "HSE06": 4.8, "DD-PBE0": 4.8, "HISS": 5.2, "HSE06, relaxed": 4.7}}}